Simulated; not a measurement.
{"material": "amorphous SiO₂/largely crystalline HfO₂ with an oxide layer of 50% Eu and 50% Zr", "family": "dipole layers between amorphous silica and largely crystalline hafnia", "design": {"dopant": "Zr", "codopant": "Eu", "share": 50}, "added_cations_1e14_per_cm2": {"Eu": 3.63, "Zr": 3.63}, "method": "Learned potentials made this structure. NEP89 quenched the two films, and PET-MAD relaxed them, and then, with every mass set to 25 u, melted the middle of the stack at 5000 K, held it at 3200 K for 4.5 ps, cooled it to 1400 K in 9 ps and then to 100 K, and relaxed it. r²SCAN in VASP at 420 eV (PAW, Γ point, dipole correction) then relaxed it for up to 12 steps, towards 0.12 eV/Å. Atoms tagged 0 stayed where the potentials put them, and those tagged 2 moved as one body. A threshold shift is the vacuum step of a blank, which is the same stack with a layer of HfO₂, less this stack's. The learned potential is poor for open 4f shells, so it melted Y in place of Eu, and only the DFT relaxation tells the two apart. There Eu is trivalent, with its 4f electrons held in the core, so their levels are left out of the gap. Our DFT code has no PAW file of Eu, Gd or Yb with 4f in the core, so VASP calculated these cells. The undoped ones are our DFT code's.", "check_against_measurements": "This method missed its check: for six elements, differences between mean shifts were 0.32 V off, where 0.25 was allowed and predicting no change gives 0.44. That supports a large change's direction, and not its size. The other quantities are unchecked. No measured shift was compared for Eu. No measured shift was compared for Zr.", "limits": "There is no silicon channel, gate metal or fixed charge, and the layer was put at the interface by hand. The potentials have no explicit long-range electrostatics. PET-MAD's energies favour large dipoles more than r²SCAN's do, so it probably exaggerates differences between layers. The slab's free faces can set its gap. The melt's height is fixed by an assumed volume for each oxide, which the added thickness mostly repeats.", "note": "This is one small glass. Its step scatters from glass to glass by 0.6 to 1.2 V, depending on the layer, so only the mean of many is a prediction. A state's shares are of its weight inside VASP's PAW spheres, and another division would give other shares.", "zero_of_the_shifts": "The blank only adds HfO₂ to HfO₂, which should shift nothing, yet its vacuum step lies 0.26 ± 0.05 V from that of the stack with no layer, for an unknown cause. So the zero of these shifts is unsure by about that much, and those from the blank were mostly more negative than the measured ones.", "threshold_shift_of_all_cells_V": {"mean": -0.274, "standard_error": 0.07, "cells": 127, "mean_from_the_stack_with_no_layer": -0.013}, "r2SCAN": {"vacuum_step_hafnia_less_silica_eV": -1.859, "slab_gap_eV": 4.473, "highest_filled_state_shares": {"O": 0.95, "Si": 0.01, "Hf": 0.0, "Zr": 0.0, "Eu": 0.04}, "lowest_empty_state_shares": {"O": 0.14, "Si": 0.0, "Hf": 0.86, "Zr": 0.0, "Eu": 0.0}, "threshold_shift_V": 0.489, "largest_force_left_eV_per_angstrom": 0.102, "dopants": {"Eu": {"effective_coordination_number": 5.12, "oxygen_bond_angstrom": 2.32, "share_of_its_oxygens_on_Si": 0.44, "share_of_its_oxygens_on_Hf": 0.39}, "Zr": {"effective_coordination_number": 4.9, "oxygen_bond_angstrom": 2.06, "share_of_its_oxygens_on_Si": 0.56, "share_of_its_oxygens_on_Hf": 0.22}}, "Si_O_Si_bridges": 40, "oxygens_on_one_Si": 16, "O_O_bonds": 0}, "structure_from_the_learned_potentials": {"cell_angstrom": [10.5, 10.5, 29.0], "elements": "O O Si O O O O Si Si O O Si O O O Si O O Si Si Si O O Si O O O Si O O Si Si O O O O O Si Si O O O Si Si O O Si O O Si O O O O O O O O O Si O Si Si O O O O Si Si O O Si Hf O O O Hf Hf O O O Hf O Hf O Hf Hf O O Hf Hf O O O O Hf O O O O Hf Hf O Hf Hf O O O O O O O O O Hf Hf Hf Hf O O O O O Hf O O Hf O O O O Hf O O O Hf Hf O O O Hf O O O O O Zr O O O O Eu O O Zr O Eu O O Eu Zr Zr Eu O O O", "tags": "1000101110101100011011011111001100111011010100010001010111100101000010001122121211112122222221222112121221121122111212221221111111121222112212211111111111111111111111", "positions_angstrom": [[10.152, 3.176, 10.36], [0.514, 7.755, 7.876], [7.578, 5.099, 5.914], [5.448, 2.96, 7.269], [2.304, 0.048, 13.761], [6.96, 9.418, 5.697], [9.304, 8.162, 14.006], [9.723, 1.262, 16.691], [2.829, 0.433, 9.466], [1.35, 4.02, 5.33], [0.536, 9.247, 12.294], [0.034, 3.964, 6.314], [1.509, 1.364, 9.814], [5.502, 8.342, 11.048], [3.249, 5.728, 5.56], [6.077, 6.374, 8.168], [7.47, 6.648, 5.341], [9.77, 6.342, 9.457], [1.052, 2.524, 10.824], [3.808, 7.034, 6.324], [8.551, 3.305, 10.672], [8.202, 2.579, 12.055], [5.039, 7.69, 5.496], [6.028, 1.717, 14.801], [2.105, 3.77, 10.994], [4.943, 0.569, 14.415], [7.73, 2.373, 9.581], [5.342, 6.637, 11.175], [6.71, 7.757, 7.601], [0.316, 5.029, 7.506], [7.863, 0.796, 9.114], [9.023, 6.367, 10.866], [4.504, 6.445, 7.698], [2.979, 3.756, 7.401], [10.046, 0.436, 13.973], [3.474, 10.432, 10.853], [8.277, 4.905, 10.89], [4.164, 3.02, 8.226], [0.866, 0.173, 13.046], [1.92, 8.867, 16.494], [4.05, 3.232, 5.078], [1.936, 5.837, 9.313], [5.555, 2.891, 5.662], [0.073, 7.824, 13.04], [9.461, 0.794, 8.508], [3.743, 1.508, 8.634], [9.966, 0.881, 6.979], [7.58, 10.194, 10.305], [0.534, 10.145, 6.666], [2.902, 4.169, 5.81], [2.411, 9.718, 8.406], [6.084, 6.186, 9.774], [6.595, 4.036, 5.15], [0.715, 1.706, 12.267], [0.008, 2.388, 6.702], [6.935, 9.467, 12.782], [8.045, 7.671, 10.99], [5.903, 6.349, 12.654], [10.154, 6.657, 11.997], [0.559, 6.25, 8.517], [9.084, 4.483, 5.749], [7.079, 8.944, 11.248], [1.488, 8.949, 7.32], [4.187, 4.035, 9.506], [8.576, 0.774, 6.169], [6.12, 1.372, 5.487], [6.996, 5.216, 7.45], [7.029, 0.372, 6.423], [2.985, 4.931, 10.192], [2.605, 8.134, 6.434], [6.599, 0.377, 8.048], [6.583, 7.89, 5.977], [1.644, 2.166, 18.615], [10.349, 9.411, 19.086], [6.484, 5.533, 23.914], [1.565, 0.285, 22.108], [4.335, 3.801, 19.787], [2.676, 9.032, 22.39], [8.479, 5.551, 20.123], [9.342, 3.784, 21.91], [5.34, 1.912, 19.531], [6.936, 5.671, 18.26], [7.283, 0.123, 18.608], [9.372, 3.56, 19.766], [4.041, 2.035, 23.879], [1.682, 8.839, 18.511], [0.089, 0.282, 23.496], [4.095, 0.286, 21.914], [9.29, 2.035, 23.87], [2.679, 2.035, 22.399], [7.926, 5.533, 22.387], [9.288, 5.538, 23.866], [6.485, 9.028, 23.915], [2.945, 2.148, 20.244], [1.232, 2.033, 23.922], [5.34, 0.28, 23.499], [4.092, 3.782, 21.915], [2.978, 7.184, 18.143], [5.482, 3.22, 14.509], [6.811, 3.781, 22.108], [4.362, 7.204, 19.722], [5.339, 7.28, 23.493], [9.054, 1.687, 18.123], [5.34, 3.781, 23.5], [7.927, 2.032, 22.392], [0.389, 4.006, 18.516], [0.604, 6.989, 19.169], [1.562, 3.783, 22.109], [5.428, 8.945, 19.789], [2.887, 8.91, 20.202], [9.339, 7.282, 21.903], [6.812, 0.282, 22.105], [8.045, 7.435, 18.237], [5.564, 3.942, 17.979], [6.915, 2.146, 18.243], [0.087, 3.783, 23.498], [6.423, 8.976, 17.757], [2.676, 5.535, 22.393], [1.231, 5.536, 23.916], [9.343, 0.287, 21.908], [7.309, 5.601, 16.206], [4.09, 7.28, 21.909], [6.484, 2.029, 23.919], [4.265, 0.125, 19.631], [7.989, 2.124, 20.29], [0.174, 1.862, 19.967], [9.067, 0.317, 19.763], [6.812, 8.711, 15.731], [5.56, 5.528, 19.937], [2.978, 3.862, 18.243], [1.071, 5.834, 16.475], [0.087, 7.282, 23.49], [8.198, 9.059, 20.388], [1.558, 7.283, 22.098], [4.042, 9.031, 23.865], [7.926, 9.032, 22.385], [1.754, 5.544, 18.35], [2.941, 5.502, 20.226], [6.81, 7.282, 22.097], [1.233, 9.03, 23.915], [9.278, 7.484, 19.785], [9.291, 9.034, 23.86], [4.04, 5.536, 23.87], [1.318, 7.277, 13.914], [7.504, 1.288, 14.272], [3.976, 5.612, 15.628], [8.174, 9.704, 14.558], [2.517, 0.271, 18.513], [4.748, 10.091, 17.59], [4.044, 8.18, 14.527], [9.658, 4.304, 13.98], [4.268, 9.724, 12.758], [3.804, 6.047, 11.081], [8.995, 10.392, 16.285], [9.289, 2.427, 13.66], [9.371, 2.579, 15.796], [3.184, 0.193, 15.955], [6.132, 1.837, 16.454], [3.185, 2.299, 16.255], [9.455, 4.813, 15.985], [2.498, 7.178, 15.464], [4.48, 3.706, 16.215], [5.824, 6.749, 14.793], [5.509, 7.13, 17.896], [8.1, 3.925, 18.195], [0.809, 1.217, 16.959]]}, "structure_after_r2SCAN": {"cell_angstrom": [10.5, 10.5, 29.0], "elements": "O O Si O O O O Si Si O O Si O O O Si O O Si Si Si O O Si O O O Si O O Si Si O O O O O Si Si O O O Si Si O O Si O O Si O O O O O O O O O Si O Si Si O O O O Si Si O O Si Hf O O O Hf Hf O O O Hf O Hf O Hf Hf O O Hf Hf O O O O Hf O O O O Hf Hf O Hf Hf O O O O O O O O O Hf Hf Hf Hf O O O O O Hf O O Hf O O O O Hf O O O Hf Hf O O O Hf O O O O O Zr O O O O Eu O O Zr O Eu O O Eu Zr Zr Eu O O O", "tags": "1000101110101100011011011111001100111011010100010001010111100101000010001122121211112122222221222112121221121122111212221221111111121222112212211111111111111111111111", "positions_angstrom": [[10.12, 3.184, 10.325], [0.514, 7.755, 7.876], [7.578, 5.099, 5.914], [5.448, 2.96, 7.269], [2.296, 0.017, 13.654], [6.96, 9.418, 5.697], [9.365, 8.134, 13.911], [9.783, 1.213, 16.538], [2.799, 0.449, 9.429], [1.35, 4.02, 5.33], [0.557, 9.214, 12.153], [0.034, 3.964, 6.314], [1.478, 1.394, 9.721], [5.514, 8.338, 10.933], [3.249, 5.728, 5.56], [6.077, 6.374, 8.168], [7.47, 6.648, 5.341], [9.736, 6.321, 9.402], [1.035, 2.539, 10.751], [3.808, 7.034, 6.324], [8.513, 3.311, 10.616], [8.147, 2.565, 11.982], [5.039, 7.69, 5.496], [6.08, 1.706, 14.668], [2.083, 3.778, 10.958], [4.988, 0.572, 14.287], [7.707, 2.389, 9.511], [5.336, 6.64, 11.12], [6.71, 7.757, 7.601], [0.316, 5.029, 7.506], [7.866, 0.803, 9.092], [9.006, 6.346, 10.812], [4.504, 6.445, 7.698], [2.979, 3.756, 7.401], [10.048, 0.386, 13.833], [3.412, 10.455, 10.82], [8.24, 4.903, 10.849], [4.164, 3.02, 8.226], [0.876, 0.137, 12.918], [1.863, 8.792, 16.386], [4.05, 3.232, 5.078], [1.932, 5.856, 9.312], [5.555, 2.891, 5.662], [0.118, 7.797, 12.927], [9.461, 0.794, 8.508], [3.743, 1.508, 8.634], [9.966, 0.881, 6.979], [7.607, 10.2, 10.282], [0.534, 10.145, 6.666], [2.902, 4.169, 5.81], [2.411, 9.718, 8.406], [6.087, 6.146, 9.756], [6.595, 4.036, 5.15], [0.728, 1.686, 12.176], [0.008, 2.388, 6.702], [6.943, 9.408, 12.718], [8.05, 7.658, 10.916], [5.91, 6.386, 12.589], [10.162, 6.619, 11.916], [0.559, 6.25, 8.517], [9.084, 4.483, 5.749], [7.09, 8.926, 11.174], [1.488, 8.949, 7.32], [4.186, 4.035, 9.504], [8.576, 0.774, 6.169], [6.12, 1.372, 5.487], [6.996, 5.216, 7.45], [7.029, 0.372, 6.423], [2.979, 4.935, 10.173], [2.605, 8.134, 6.434], [6.599, 0.377, 8.048], [6.583, 7.89, 5.977], [1.742, 2.134, 18.406], [10.406, 9.36, 18.941], [6.561, 5.505, 23.714], [1.642, 0.257, 21.908], [4.407, 3.76, 19.612], [2.753, 9.004, 22.19], [8.538, 5.526, 19.938], [9.419, 3.755, 21.71], [5.398, 1.87, 19.368], [7.005, 5.627, 18.143], [7.36, 0.104, 18.455], [9.456, 3.509, 19.577], [4.119, 2.007, 23.678], [1.724, 8.784, 18.376], [0.166, 0.254, 23.295], [4.172, 0.258, 21.714], [9.367, 2.007, 23.67], [2.756, 2.007, 22.199], [8.003, 5.504, 22.186], [9.366, 5.51, 23.666], [6.562, 9.0, 23.715], [3.004, 2.135, 20.052], [1.31, 2.005, 23.722], [5.417, 0.251, 23.299], [4.169, 3.754, 21.715], [3.044, 7.147, 17.978], [5.52, 3.209, 14.386], [6.888, 3.752, 21.907], [4.43, 7.174, 19.549], [5.416, 7.252, 23.292], [9.106, 1.663, 17.959], [5.417, 3.753, 23.3], [8.005, 2.004, 22.192], [0.477, 3.973, 18.352], [0.666, 6.951, 18.995], [1.639, 3.755, 21.909], [5.496, 8.903, 19.648], [2.966, 8.866, 20.03], [9.416, 7.254, 21.703], [6.889, 0.253, 21.905], [8.113, 7.392, 18.075], [5.641, 3.913, 17.844], [6.977, 2.112, 18.094], [0.164, 3.755, 23.298], [6.526, 8.936, 17.662], [2.753, 5.506, 22.192], [1.308, 5.507, 23.716], [9.42, 0.258, 21.707], [7.363, 5.554, 16.11], [4.167, 7.252, 21.708], [6.562, 2.001, 23.718], [4.332, 0.075, 19.452], [8.074, 2.093, 20.112], [0.252, 1.815, 19.747], [9.145, 0.285, 19.583], [6.881, 8.708, 15.653], [5.612, 5.493, 19.788], [3.068, 3.859, 18.075], [1.153, 5.78, 16.346], [0.164, 7.254, 23.29], [8.26, 9.031, 20.197], [1.636, 7.255, 21.898], [4.119, 9.003, 23.665], [8.003, 9.004, 22.184], [1.835, 5.508, 18.217], [3.0, 5.475, 20.056], [6.887, 7.254, 21.897], [1.311, 9.002, 23.715], [9.349, 7.465, 19.605], [9.368, 9.005, 23.66], [4.117, 5.507, 23.67], [1.39, 7.255, 13.763], [7.553, 1.26, 14.155], [4.007, 5.579, 15.52], [8.223, 9.679, 14.448], [2.574, 0.215, 18.357], [4.845, 10.045, 17.481], [4.056, 8.231, 14.555], [9.705, 4.271, 13.825], [4.298, 9.682, 12.668], [3.799, 6.056, 11.052], [9.064, 10.331, 16.172], [9.331, 2.395, 13.517], [9.438, 2.52, 15.633], [3.223, 0.097, 15.835], [6.195, 1.816, 16.319], [3.238, 2.247, 16.216], [9.54, 4.791, 15.875], [2.523, 7.131, 15.361], [4.513, 3.678, 16.097], [5.893, 6.752, 14.757], [5.59, 7.095, 17.759], [8.162, 3.884, 18.047], [0.868, 1.18, 16.801]]}, "run_times": ["melt and quench of 2 cells with the learned potential PET-MAD, 64 runs (166 atoms): 3,130 to 5,239 s each on 4 vCPUs (AMD EPYC, Intel Xeon).", "r²SCAN relaxation in VASP, 128 runs (166 atoms): 823 to 12,157 s each on 16 vCPUs (AMD EPYC, Intel Xeon).", "HSE06 single point in VASP, 4 runs (166 atoms): 1,653 to 2,322 s each on 16 vCPUs (AMD EPYC, Intel Xeon)."]}